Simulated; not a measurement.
{"fragment": "NH", "formula": "HN", "covered_by": "NH*, 8 in the cell, or 7.8 a nm²", "face": "Ir(111)", "about": "Part of a network of reactions for the thermal atomic layer deposition of Ir on itself. The slab was cut from the crystal at rev-vdW-DF2's lattice (a = 3.859 Å), and is 11.1 Å thick, with its lowest 67% of atoms held. In rev-vdW-DF2's tests of this slab with Cl, CO and an adatom, a finer k-mesh than the energies' moved an energy of adsorption by up to 0.02 eV (1.0%), a wider cell (where the site was the same) by 0.05 eV (2.3%), and more held layers by 0.06 eV (2.9%), where the percentages are of those energies' mean size.", "method": "Plane-wave PAW DFT in our DFT code. rev-vdW-DF2 made the structures and vibrations, from starts that learned potentials proposed, and r²SCAN+rVV10, optB88-vdW and RPBE are single points on those structures. optB88-vdW is close kin to rev-vdW-DF2, so their agreement shows little. RPBE has no dispersion, so it binds large fragments too weakly, to the slab and to each other. A star marks what is adsorbed. Energies are electronic, with no zero-point energy unless they say so. PET-MAD ran with D3 dispersion. The slab is Ir96, with its lowest 64 atoms held, in a cell of 1.03 nm² by 27.5 Å, with a dipole correction. Its k-mesh is 2×2 shifted for structures and 3×3 shifted for energies, which are extrapolated from a Gaussian smearing of 0.2 eV. Each energy had a search for lower electronic states. rev-vdW-DF2's also tested for a magnet, and the other methods have spin only where it found one. In a bond or a structure the slab's atoms are marked (s) and the layer's (l), and z is from the slab's highest atom under the layer alone. Atoms count as bonded within 1.22 times the sum of their covalent radii plus 0.1 Å, and hollows of different stacking aren't told apart. Wavenumbers are with the slab held still, so by the reduced mass the stretch of a bond to one of its atoms is too low, by up to about half where that atom is much the lighter. The layer is held still too, so the stretch of a heavy atom's bond to one of its light atoms can be several times too low. The layer's copies are spectators, and whatever the equation names is added to them. Every structure has that same count, which stay whole on the slab but are arranged anew, and its energy is taken against the layer alone, as its own search arranged it, which needn't be the lowest way. What is added can squeeze the spectators into the rest of a small cell, which can cost more than on a wide face at this coverage. Only a metal atom that is added, bare or in a complex, may bond to spectators, and not if one of its ligands is their like. Any other bond to one counts as another species, and so as another step. Whether such a layer would form, or last at a process's temperature, isn't tested here.", "the_layer_alone_in_rev-vdW-DF2": {"copies_by_their_bonds": {"N to 3 Ir": 8}}, "known_errors": ["Against 9 binding energies of H, O and small molecules on Ru, Rh and Ir, derived from measurements, the mean absolute error was 0.33 eV (29% of the mean size) in rev-vdW-DF2, 0.49 (43%) in r²SCAN+rVV10, 0.33 (29%) in optB88-vdW and 0.29 (25%) in RPBE. In rev-vdW-DF2, all of them were too strong. RPBE's error is mostly that of NH₃ and two alkanes, which it binds too weakly or not at all. In rev-vdW-DF2, 7 differences between them of over 0.2 eV (0.61 on average) were 25% off, and 100% had the right sign. So rev-vdW-DF2 missed our pass mark (0.2 eV and 25%, with differences under 50% off and 85% right in sign). Trends between faces are barely tested. No measured case had a halogen, a precursor or a large ligand, or was on Mo or a compound.", "That check is of clean faces. Among spectators only two values were checked, water's binding among O on Ru and CO's barrier to burning among O on Rh (with 0.44 of a layer, against the measured 0.5), and the mean absolute error was 0.18 eV (20% of the mean size) in rev-vdW-DF2, 0.33 (37%) in r²SCAN+rVV10, 0.18 (21%) in optB88-vdW and 0.27 (30%) in RPBE. These are too few for a pass.", "A lower arrangement may exist. A fragment that is no step's reactant has seldom had such a start.", "Of 161 random states and tops on covered faces, a search twice as long from another seed found one lower by over 0.1 eV for 29 (18%), by 1.12 eV at most, and only a higher one for 25. It found one for 1 of the 2 that had none.", "In 14 random cases with no spin in the narrower cells, VASP's r²SCAN+rVV10 gave the saddles' heights over their two ends within 0.008 eV of this program's on average (1.0% of their mean size), and 0.04 eV at worst."], "search": "The learned potential PET-MAD relaxed 56 starts, and then 32 changes to the lowest. Some were set aside, as a spectator broke up (4 starts). Another learned potential relaxed the lowest again. DFT relaxed 5 of the proposed structures.", "reaction": "NH3(g) → NH* + H2(g)", "its_energy_eV": {"covered": {"rev-vdW-DF2": 1.07, "r²SCAN+rVV10": 0.98, "optB88-vdW": 1.12, "RPBE": 1.7, "range": "0.72 eV, 59% of their mean size (0.14 eV without RPBE)", "signs": "agree"}, "clean": {"rev-vdW-DF2": -0.21, "r²SCAN+rVV10": -0.24, "optB88-vdW": -0.19, "RPBE": 0.3}}, "rise_from_the_clean_face_eV": {"rev-vdW-DF2": 1.28, "r²SCAN+rVV10": 1.22, "optB88-vdW": 1.31, "RPBE": 1.4, "range": "0.18 eV, 14% of their mean size (0.09 eV without RPBE)", "signs": "agree"}, "in_rev-vdW-DF2": {"bonded": "N to 3 Ir", "bonded_on_the_clean_face": "N to 3 Ir", "bonds_to_the_slab_Å": {"N1–Ir(s)": [2.0, 2.01, 2.01]}, "own_bonds_Å": {"N1–H2": 1.03}, "bader_charge_e": -0.58, "bader_charges_e": {"N1": -0.92, "H2": 0.34}, "work_function_eV": {"the_layer_alone": 2.9, "with_it": 2.66}, "wavenumbers_cm-1": "491 516 567 799 840 3294", "to_the_nearest_spectators_Å": ["N1–N(l) 2.72", "N1–N(l) 2.87", "N1–N(l) 2.91"], "structure_Å": "N1 0.00 0.00 1.17; H2 0.04 -0.01 2.20; Ir(s) -0.03 -1.62 -0.02; Ir(s) -1.47 0.83 0.08; Ir(s) 1.32 0.83 -0.08; N(l) 2.72 0.01 1.12; N(l) -1.45 -2.48 1.18; N(l) -1.42 2.54 1.16"}, "run_times": ["a search for a fragment's layers with the learned potential PET-MAD (136 atoms): 1,955 s on 16 vCPUs (AMD EPYC).", "anneals by molecular dynamics, and relaxations with a learned potential, and not DFT (112 atoms): 103 s on one shared H100.", "relaxations with a learned potential, and not DFT, 2 runs (112 to 114 atoms): 1 s each on one shared H100.", "rev-vdW-DF2 relaxation of a slab in our DFT code, 10 runs (112 to 114 atoms): 78 to 298 s each on 16 vCPUs (AMD EPYC, Intel Xeon).", "rev-vdW-DF2 single point on a slab in our DFT code, with a search for lower electronic states, 3 runs (112 to 114 atoms): 135 to 2,665 s each on 16 vCPUs (AMD EPYC, Intel Xeon).", "a search for a fragment's poses with the learned potential PET-MAD (98 atoms): 91 s on 16 vCPUs (AMD EPYC).", "a search for a fragment's poses among spectators with the learned potential PET-MAD (114 atoms): 252 s on 16 vCPUs (Intel Xeon).", "r²SCAN+rVV10 single point on a slab in our DFT code, with a search for lower electronic states, 2 runs (112 to 114 atoms): 229 to 357 s each on 16 vCPUs (AMD EPYC).", "optB88-vdW single point on a slab in our DFT code, with a search for lower electronic states, 2 runs (112 to 114 atoms): 57 to 70 s each on 16 vCPUs (AMD EPYC).", "RPBE single point on a slab in our DFT code, with a search for lower electronic states, 2 runs (112 to 114 atoms): 57 to 84 s each on 16 vCPUs (AMD EPYC, Intel Xeon).", "rev-vdW-DF2 force constants of an adsorbate by finite differences in our DFT code (114 atoms): 321 s on 16 vCPUs (AMD EPYC)."]}